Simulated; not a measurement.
{"formula": "C2H8Br2CdN4S2", "space_group": "Pnma", "property": "electric field gradients and quadrupole couplings", "method": {"name": "r²SCAN+rVV10", "program": "dft", "known_error": "In our tests on 74 crystals, 83 quadrupole couplings of various elements lay typically 10% from the measured ones, and within 25% four times in five, though small ones can be far off."}, "notes": ["The gradients are for atoms at rest. Vzz is the tensor's principal value of largest size. A coupling is the size of eQVzz/h, for the isotope's tabulated quadrupole moment Q (Stone, IAEA, INDC(NDS)-0833, 2021). A site's number counts its element's sites in the structure's order.", "Our tests had no ²H, and no ¹⁴N in a molecule. Where water or a CH₃, NH₃ or NH₄ group turns, a measured coupling is an average, and can be far smaller.", "The remaining notes are on the crystal's structure and ground state.", "In a crystal of molecules, the gap in r²SCAN+rVV10 was typically 35 to 45% narrower than by G₀W₀ in our tests."], "structure": {"cell": {"a": 12.396, "b": 13.692, "c": 5.907}, "sites": [["Cd", "4c", 0.1435, 0.25, 0.2266], ["C", "8d", 0.122, 0.5071, 0.1612], ["N", "8d", 0.1243, 0.6004, 0.2223], ["N", "8d", 0.132, 0.0145, 0.9436], ["H", "8d", 0.1119, 0.62, 0.3849], ["H", "8d", 0.1274, 0.6536, 0.1028], ["H", "8d", 0.1279, 0.0843, 0.887], ["H", "8d", 0.1391, 0.5395, 0.8276], ["S", "8d", 0.1065, 0.0791, 0.3712], ["Br", "4c", 0.113, 0.25, 0.7806], ["Br", "4c", 0.3641, 0.25, 0.2337]], "relaxed_in": "r²SCAN+rVV10", "starting_structure": "a measured one from the Crystallography Open Database"}, "values": {"sites": {"Cd": {"Vzz_1e21_V_per_m2": -12.2, "asymmetry": 0.17}, "C": {"Vzz_1e21_V_per_m2": 2.96, "asymmetry": 0.21}, "N1": {"Vzz_1e21_V_per_m2": -7.82, "asymmetry": 0.28, "isotope": "14N", "quadrupole_coupling_size_MHz": 3.87, "highest_NQR_line_MHz": 3.17}, "N2": {"Vzz_1e21_V_per_m2": -7.66, "asymmetry": 0.33, "isotope": "14N", "quadrupole_coupling_size_MHz": 3.78, "highest_NQR_line_MHz": 3.15}, "H1": {"Vzz_1e21_V_per_m2": 3.58, "asymmetry": 0.17, "isotope": "2H", "quadrupole_coupling_size_MHz": 0.248, "highest_NQR_line_MHz": 0.197}, "H2": {"Vzz_1e21_V_per_m2": 3.42, "asymmetry": 0.2, "isotope": "2H", "quadrupole_coupling_size_MHz": 0.236, "highest_NQR_line_MHz": 0.189}, "H3": {"Vzz_1e21_V_per_m2": 3.35, "asymmetry": 0.19, "isotope": "2H", "quadrupole_coupling_size_MHz": 0.232, "highest_NQR_line_MHz": 0.184}, "H4": {"Vzz_1e21_V_per_m2": 3.59, "asymmetry": 0.18, "isotope": "2H", "quadrupole_coupling_size_MHz": 0.248, "highest_NQR_line_MHz": 0.197}, "S": {"Vzz_1e21_V_per_m2": 20.7, "asymmetry": 0.28, "isotope": "33S", "quadrupole_coupling_size_MHz": 34.7, "highest_NQR_line_MHz": 17.6}, "Br1": {"Vzz_1e21_V_per_m2": 20.9, "asymmetry": 0.29, "Vzz_axis": "at 74° to the line to its nearest atom, an H", "isotope": "79Br", "quadrupole_coupling_size_MHz": 156, "highest_NQR_line_MHz": 79.0}, "Br2": {"Vzz_1e21_V_per_m2": 11.6, "asymmetry": 0.06, "Vzz_axis": "along a (towards a neighbouring Cd)", "isotope": "79Br", "quadrupole_coupling_size_MHz": 86.4, "highest_NQR_line_MHz": 43.2}}}, "ground_state": {"method": "r²SCAN+rVV10", "program": "dft", "energy_above_hull_meV_per_atom": 68, "magnetic_order": "none"}, "notes_on_the_results": {"notes": ["By Löwdin's projections, Br1's p orbital along the axis of Vzz holds 1.81 electrons, and the two across it 1.92 each on average; Br2's p orbital along the axis of Vzz holds 1.86 electrons, and the two across it 1.91 each on average. These counts move charge from anions to cations, so they compare only between sites with like neighbours, and to about 0.03 electron. In our tests an imbalance of under 0.2 electron followed the gradient poorly.", "The remaining notes are on the crystal's structure and ground state.", "Its volume ends 5% smaller than in the measured structure from which it began. The calculation leaves out thermal and zero-point expansion."]}, "run_times": {"this_property": ["r²SCAN+rVV10 single point with electric field gradients (76 atoms, 40 k-points): 41 s on 16 vCPUs (Intel Xeon).", "r²SCAN+rVV10 single point (76 atoms, 40 k-points): 22 s on 16 vCPUs (AMD EPYC).", "Together these used 17 vCPU-minutes."]}}